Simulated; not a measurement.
{"formula": "Zr5TiN6", "space_group": "C2/m", "property": "electric field gradients and quadrupole couplings", "method": {"name": "r²SCAN", "program": "dft", "known_error": "In our tests on 74 crystals, 83 quadrupole couplings of various elements lay typically 10% from the measured ones, and within 25% four times in five, though small ones can be far off."}, "notes": ["The gradients are for atoms at rest. Vzz is the tensor's principal value of largest size. A coupling is the size of eQVzz/h, for the isotope's tabulated quadrupole moment Q (Stone, IAEA, INDC(NDS)-0833, 2021). A site's number counts its element's sites in the structure's order."], "caution": "Some of these results are doubtful; see the notes after them.", "structure": {"cell": {"a": 5.563, "b": 9.625, "c": 5.55, "beta": 109.48}, "sites": [["Zr", "2a", 0, 0, 0], ["Zr", "4g", 0, 0.3351, 0], ["Zr", "4h", 0, 0.1663, 0.5], ["Ti", "2d", 0, 0.5, 0.5], ["N", "4i", 0.2547, 0, 0.7459], ["N", "8j", 0.245, 0.3363, 0.7448]], "relaxed_in": "r²SCAN", "starting_structure": "a calculated one from the Alexandria database"}, "values": {"sites": {"Zr1": {"Vzz_1e21_V_per_m2": 2.82, "asymmetry": 0.36, "isotope": "91Zr", "quadrupole_coupling_size_MHz": 12.0, "highest_NQR_line_MHz": 3.52}, "Zr2": {"Vzz_1e21_V_per_m2": -1.49, "asymmetry": 0.01, "isotope": "91Zr", "quadrupole_coupling_size_MHz": 6.35, "highest_NQR_line_MHz": 1.91}, "Zr3": {"Vzz_1e21_V_per_m2": 0.61, "asymmetry": 0.08, "isotope": "91Zr", "quadrupole_coupling_size_MHz": 2.58, "highest_NQR_line_MHz": 0.774}, "Ti": {"Vzz_1e21_V_per_m2": null}, "N1": {"Vzz_1e21_V_per_m2": 0.95, "asymmetry": 0.13, "Vzz_axis": "along its bonds to Ti and Zr", "isotope": "14N", "quadrupole_coupling_size_MHz": 0.471, "highest_NQR_line_MHz": 0.369}, "N2": {"Vzz_1e21_V_per_m2": 0.91, "asymmetry": 0.1, "Vzz_axis": "along its bonds to Ti and Zr", "isotope": "14N", "quadrupole_coupling_size_MHz": 0.448, "highest_NQR_line_MHz": 0.347}}}, "ground_state": {"method": "r²SCAN", "program": "dft", "energy_above_hull_meV_per_atom": 44, "magnetic_order": "none"}, "notes_on_the_results": {"notes": ["In 10²¹ V/m², Vzz comes out as −0.13 (asymmetry 0.46) at Ti. That isn't given as a value, since it changes much with the k-points.", "By Löwdin's projections, N1's p orbital along the axis of Vzz holds 1.41 electrons, and the two across it 1.43 each on average; N2's p orbital along the axis of Vzz holds 1.42 electrons, and the two across it 1.43 each on average. These counts move charge from anions to cations, so they compare only between sites with like neighbours, and to about 0.03 electron. In our tests an imbalance of under 0.2 electron followed the gradient poorly.", "At Zr1, Zr2 and Zr3, a coarser mesh of k-points may change the gradient by up to a quarter, or by 0.04 × 10²¹ V/m² where it is small."]}, "run_times": {"this_property": ["r²SCAN single point with electric field gradients, 2 runs (12 atoms): 8 s (600 k-points) and 24 s (1,584 k-points) on 16 vCPUs (AMD EPYC).", "r²SCAN single point (12 atoms, 600 k-points): 13 s on 16 vCPUs (AMD EPYC).", "Together these used 12 vCPU-minutes."]}}